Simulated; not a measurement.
{"material": "amorphous SiO₂/largely crystalline HfO₂ with an oxide layer of 75% Dy and 25% La", "family": "dipole layers between amorphous silica and largely crystalline hafnia", "design": {"dopant": "La", "codopant": "Dy", "share": 75}, "added_cations_1e14_per_cm2": {"Dy": 5.44, "La": 1.81}, "method": "Learned potentials made this structure. NEP89 quenched the two films, and PET-MAD relaxed them, and then, with every mass set to 25 u, melted the middle of the stack at 5000 K, held it at 3200 K for 4.5 ps, cooled it to 1400 K in 9 ps and then to 100 K, and relaxed it. r²SCAN in our DFT code at 500 eV (PAW, Γ point, dipole correction) then relaxed it for up to 12 steps, towards 0.12 eV/Å. Atoms tagged 0 stayed where the potentials put them, and those tagged 2 moved as one body. The undoped stacks' and crystalline oxides' values were calculated beforehand in our DFT code, with the same PAW files. A threshold shift is the vacuum step of a blank, which is the same stack with a layer of HfO₂, less this stack's. The learned potential is poor for open 4f shells, so it melted Y in place of Dy, and only the DFT relaxation tells the two apart. There Dy is trivalent, with its 4f electrons held in the core, so their levels are left out of the gap.", "check_against_measurements": "This method missed its check: for six elements, differences between mean shifts were 0.32 V off, where 0.25 was allowed and predicting no change gives 0.44. That supports a large change's direction, and not its size. The other quantities are unchecked. Measured with Dy alone, in other stacks: about −0.25 V from a 1 nm cap, of which an unknown share reached the interface (Van Elshocht et al., Journal of Vacuum Science and Technology B 27, 209, 2009).", "limits": "There is no silicon channel, gate metal or fixed charge, and the layer was put at the interface by hand. The potentials have no explicit long-range electrostatics. PET-MAD's energies favour large dipoles more than r²SCAN's do, so it probably exaggerates differences between layers. The slab's free faces can set its gap. The melt's height is fixed by an assumed volume for each oxide, which the added thickness mostly repeats.", "note": "This is one small glass. Its step scatters from glass to glass by 0.6 to 1.2 V, depending on the layer, so only the mean of many is a prediction. A state's shares are as our DFT code divides it among the atoms, and another division would give other shares.", "caution": "Some of these results are doubtful; see the notes after them.", "zero_of_the_shifts": "The blank only adds HfO₂ to HfO₂, which should shift nothing, yet its vacuum step lies 0.26 ± 0.05 V from that of the stack with no layer, for an unknown cause. So the zero of these shifts is unsure by about that much, and those from the blank were mostly more negative than the measured ones.", "threshold_shift_of_all_cells_V": {"mean": -0.403, "standard_error": 0.076, "cells": 128, "mean_from_the_stack_with_no_layer": -0.138}, "r2SCAN": {"vacuum_step_hafnia_less_silica_eV": -0.535, "slab_gap_eV": 4.005, "highest_filled_state_shares": {"O": 0.96, "Si": 0.0, "Hf": 0.04, "Dy": 0.0, "La": 0.0}, "lowest_empty_state_shares": {"O": 0.51, "Si": 0.02, "Hf": 0.14, "Dy": 0.13, "La": 0.2}, "threshold_shift_V": -0.694, "largest_force_left_eV_per_angstrom": 0.053, "dopants": {"Dy": {"effective_coordination_number": 5.43, "oxygen_bond_angstrom": 2.279, "share_of_its_oxygens_on_Si": 0.4, "share_of_its_oxygens_on_Hf": 0.56}, "La": {"effective_coordination_number": 4.7, "oxygen_bond_angstrom": 2.42, "share_of_its_oxygens_on_Si": 0.36, "share_of_its_oxygens_on_Hf": 0.64}}, "Si_O_Si_bridges": 44, "oxygens_on_one_Si": 8, "O_O_bonds": 0}, "structure_from_the_learned_potentials": {"cell_angstrom": [10.5, 10.5, 29.0], "elements": "O Si O O Si Si O O O O O Si O Si O Si O O Si O O O O Si Si O Si O Si O Si O O O Si Si O O Si O O O Si O Si O Si Si Si O O O Si Si O O O Si O O O O O O O Si O O O O O O O O O Hf Hf O O O O O O O O Hf O O O O O O O Hf O O O O O O Hf Hf O O O O Hf O Hf Hf O O O Hf Hf O O O O Hf O O O Hf O Hf O O O Hf Hf Hf O Hf O Hf O Hf Hf Hf Hf O O Hf O Dy O O O O Dy O O La La Dy O Dy O O Dy O Dy O", "tags": "10000011001001100010110110111100101010111001000100110000111000100000101021221112222212211222121221111221111112211112122111212222222222111122111111111111111111111111", "positions_angstrom": [[8.404, 9.415, 9.598], [5.124, 1.172, 6.19], [5.323, 3.706, 8.528], [8.865, 1.651, 5.893], [7.66, 2.62, 6.412], [10.136, 1.412, 6.863], [4.029, 9.475, 12.18], [4.193, 0.535, 10.172], [8.237, 4.099, 6.16], [4.528, 6.225, 8.534], [10.04, 0.044, 12.674], [8.641, 9.618, 8.02], [7.549, 8.554, 5.169], [9.865, 1.426, 11.954], [8.356, 2.029, 12.191], [0.167, 6.698, 8.554], [8.772, 8.165, 7.318], [3.753, 8.69, 8.995], [3.067, 10.108, 9.397], [9.89, 0.076, 7.742], [0.334, 4.102, 10.158], [4.026, 5.042, 12.41], [0.75, 8.021, 7.758], [0.101, 5.39, 11.15], [2.41, 9.68, 12.184], [2.434, 0.303, 8.054], [7.271, 8.751, 10.564], [9.606, 5.223, 12.412], [2.929, 4.447, 11.395], [3.226, 4.419, 9.849], [5.025, 7.752, 8.579], [9.002, 6.321, 5.35], [6.36, 2.024, 10.293], [10.246, 2.674, 7.892], [7.456, 2.923, 11.152], [6.013, 2.256, 8.725], [10.486, 8.341, 15.843], [3.163, 4.462, 7.131], [9.909, 2.949, 9.503], [2.833, 2.849, 11.737], [6.456, 9.949, 11.303], [3.552, 1.296, 5.81], [1.809, 5.321, 6.829], [1.781, 8.566, 13.146], [9.44, 5.14, 6.378], [1.423, 5.681, 8.382], [2.34, 0.419, 6.444], [2.033, 2.209, 13.0], [8.935, 7.883, 5.71], [7.305, 10.165, 7.296], [1.975, 9.81, 10.603], [0.448, 2.568, 12.665], [4.047, 4.688, 8.523], [1.264, 8.144, 6.209], [5.156, 1.198, 7.828], [0.493, 4.634, 6.108], [6.205, 7.908, 9.658], [5.016, 0.136, 11.542], [8.454, 3.53, 10.022], [9.471, 5.82, 7.856], [0.996, 1.225, 6.038], [10.416, 8.448, 5.305], [1.657, 5.435, 11.793], [2.024, 6.709, 5.962], [6.22, 2.295, 5.7], [6.49, 9.203, 6.247], [7.465, 2.416, 8.016], [5.609, 8.139, 7.103], [10.375, 6.706, 10.167], [2.268, 9.375, 5.922], [10.162, 1.569, 10.348], [5.518, 10.246, 5.513], [4.371, 4.954, 23.781], [6.118, 6.011, 17.387], [6.855, 10.202, 22.014], [8.33, 3.203, 23.401], [9.872, 6.568, 19.562], [6.097, 8.371, 19.985], [4.503, 0.16, 18.502], [1.605, 3.2, 22.015], [4.373, 8.452, 23.778], [6.852, 3.204, 22.018], [9.577, 3.211, 21.813], [4.373, 1.452, 23.778], [0.538, 4.978, 20.213], [5.74, 4.954, 22.308], [4.33, 10.205, 21.821], [9.896, 10.335, 17.739], [1.128, 5.666, 14.863], [1.605, 6.699, 22.017], [1.931, 1.448, 23.828], [9.625, 1.455, 23.767], [9.454, 2.88, 18.871], [0.492, 4.95, 22.3], [0.618, 1.342, 20.173], [7.185, 8.454, 23.829], [1.93, 4.947, 23.83], [5.862, 1.75, 20.175], [5.578, 4.886, 20.062], [2.383, 0.38, 16.151], [5.389, 7.079, 15.657], [0.495, 8.449, 22.298], [4.326, 6.705, 21.823], [0.853, 3.203, 17.374], [8.686, 0.001, 15.399], [6.055, 2.243, 15.217], [6.472, 3.864, 16.377], [5.865, 5.024, 14.839], [4.776, 3.213, 19.233], [0.495, 1.449, 22.297], [7.186, 1.452, 23.828], [0.268, 6.151, 17.858], [2.334, 8.215, 17.71], [9.923, 10.342, 19.697], [3.488, 9.65, 17.175], [1.931, 8.451, 23.829], [5.171, 7.269, 13.688], [6.854, 6.702, 22.019], [1.608, 10.2, 22.012], [0.926, 3.218, 19.363], [8.204, 5.264, 19.794], [8.133, 0.815, 19.813], [9.624, 4.955, 23.774], [7.884, 2.99, 19.956], [9.625, 8.451, 23.769], [8.331, 6.701, 23.402], [4.325, 3.208, 21.823], [9.578, 6.704, 21.813], [7.183, 4.952, 23.831], [3.076, 3.199, 23.407], [8.331, 10.201, 23.399], [5.742, 1.452, 22.307], [9.581, 10.203, 21.813], [3.077, 10.199, 23.404], [0.068, 8.445, 20.113], [6.683, 6.498, 19.239], [7.095, 9.969, 17.556], [1.318, 6.977, 16.48], [3.077, 6.699, 23.407], [5.743, 8.453, 22.306], [6.289, 10.294, 19.309], [2.79, 2.907, 14.252], [8.478, 3.761, 15.766], [8.625, 8.851, 16.751], [4.918, 9.086, 15.931], [9.416, 1.948, 16.822], [5.245, 1.193, 12.741], [8.375, 7.581, 18.476], [6.851, 3.138, 18.278], [7.869, 7.795, 11.67], [5.049, 3.258, 13.481], [0.287, 1.972, 15.164], [4.553, 3.472, 17.205], [6.49, 10.446, 14.702], [7.155, 6.208, 12.969], [0.403, 10.272, 14.67], [6.663, 3.988, 12.056], [2.916, 6.669, 13.572], [2.862, 2.836, 19.079], [7.348, 7.932, 15.428], [2.621, 2.516, 16.493], [2.151, 0.597, 13.021], [10.244, 4.079, 14.413], [3.358, 6.772, 15.696]]}, "structure_after_r2SCAN": {"cell_angstrom": [10.5, 10.5, 29.0], "elements": "O Si O O Si Si O O O O O Si O Si O Si O O Si O O O O Si Si O Si O Si O Si O O O Si Si O O Si O O O Si O Si O Si Si Si O O O Si Si O O O Si O O O O O O O Si O O O O O O O O O Hf Hf O O O O O O O O Hf O O O O O O O Hf O O O O O O Hf Hf O O O O Hf O Hf Hf O O O Hf Hf O O O O Hf O O O Hf O Hf O O O Hf Hf Hf O Hf O Hf O Hf Hf Hf Hf O O Hf O Dy O O O O Dy O O La La Dy O Dy O O Dy O Dy O", "tags": "10000011001001100010110110111100101010111001000100110000111000100000101021221112222212211222121221111221111112211112122111212222222222111122111111111111111111111111", "positions_angstrom": [[8.393, 9.413, 9.595], [5.124, 1.172, 6.19], [5.323, 3.706, 8.528], [8.865, 1.651, 5.893], [7.66, 2.62, 6.412], [10.136, 1.412, 6.863], [3.979, 9.377, 12.108], [4.149, 0.523, 10.162], [8.237, 4.099, 6.16], [4.528, 6.225, 8.534], [10.001, -0.067, 12.532], [8.641, 9.618, 8.02], [7.549, 8.554, 5.169], [9.813, 1.342, 11.883], [8.324, 1.972, 12.156], [0.167, 6.698, 8.554], [8.772, 8.165, 7.318], [3.753, 8.69, 8.995], [3.04, 10.09, 9.388], [9.89, 0.076, 7.742], [0.307, 4.079, 10.121], [3.947, 4.916, 12.358], [0.75, 8.021, 7.758], [0.056, 5.356, 11.122], [2.357, 9.59, 12.123], [2.434, 0.303, 8.054], [7.266, 8.732, 10.559], [9.558, 5.154, 12.371], [2.85, 4.351, 11.338], [3.187, 4.373, 9.805], [5.025, 7.752, 8.579], [9.002, 6.321, 5.35], [6.345, 2.001, 10.284], [10.246, 2.674, 7.892], [7.435, 2.901, 11.146], [6.013, 2.256, 8.725], [10.358, 8.134, 15.666], [3.163, 4.462, 7.131], [9.872, 2.931, 9.489], [2.732, 2.751, 11.638], [6.417, 9.922, 11.271], [3.552, 1.296, 5.81], [1.809, 5.321, 6.829], [1.722, 8.467, 13.067], [9.44, 5.14, 6.378], [1.423, 5.681, 8.382], [2.34, 0.419, 6.444], [1.968, 2.105, 12.917], [8.935, 7.883, 5.71], [7.305, 10.165, 7.296], [1.924, 9.757, 10.548], [0.388, 2.474, 12.588], [4.047, 4.688, 8.523], [1.264, 8.144, 6.209], [5.156, 1.198, 7.828], [0.493, 4.634, 6.108], [6.214, 7.887, 9.643], [4.96, 0.064, 11.514], [8.426, 3.524, 10.018], [9.471, 5.82, 7.856], [0.996, 1.225, 6.038], [10.416, 8.448, 5.305], [1.612, 5.379, 11.739], [2.024, 6.709, 5.962], [6.22, 2.295, 5.7], [6.49, 9.203, 6.247], [7.465, 2.416, 8.016], [5.609, 8.139, 7.103], [10.356, 6.691, 10.16], [2.268, 9.375, 5.922], [10.102, 1.526, 10.283], [5.518, 10.246, 5.513], [4.234, 4.676, 23.558], [6.008, 5.801, 17.264], [6.719, 9.924, 21.79], [8.194, 2.925, 23.177], [9.743, 6.306, 19.355], [5.942, 8.142, 19.776], [4.41, 0.044, 18.285], [1.469, 2.922, 21.791], [4.237, 8.174, 23.554], [6.716, 2.926, 21.794], [9.441, 2.933, 21.59], [4.237, 1.174, 23.555], [0.424, 4.72, 19.988], [5.604, 4.676, 22.085], [4.194, 9.927, 21.598], [9.788, 10.106, 17.532], [1.07, 5.515, 14.722], [1.469, 6.421, 21.794], [1.794, 1.17, 23.605], [9.489, 1.177, 23.543], [9.333, 2.604, 18.703], [0.356, 4.672, 22.076], [0.509, 1.054, 19.949], [7.048, 8.176, 23.606], [1.794, 4.669, 23.606], [5.762, 1.485, 19.982], [5.47, 4.592, 19.858], [2.272, 0.192, 15.978], [5.27, 6.899, 15.559], [0.359, 8.171, 22.074], [4.19, 6.427, 21.599], [0.7, 3.015, 17.183], [8.569, -0.223, 15.222], [5.988, 2.113, 15.131], [6.396, 3.73, 16.274], [5.778, 4.894, 14.736], [4.64, 2.924, 19.038], [0.359, 1.171, 22.073], [7.05, 1.174, 23.604], [0.118, 5.919, 17.635], [2.168, 8.062, 17.596], [9.807, 10.066, 19.49], [3.342, 9.473, 17.04], [1.794, 8.173, 23.605], [5.066, 7.125, 13.601], [6.718, 6.424, 21.795], [1.472, 9.922, 21.788], [0.792, 2.953, 19.167], [8.082, 4.999, 19.585], [8.015, 0.535, 19.59], [9.487, 4.677, 23.55], [7.755, 2.745, 19.775], [9.489, 8.173, 23.546], [8.195, 6.423, 23.178], [4.189, 2.93, 21.6], [9.442, 6.426, 21.589], [7.047, 4.674, 23.608], [2.94, 2.921, 23.184], [8.195, 9.923, 23.175], [5.606, 1.174, 22.083], [9.445, 9.925, 21.589], [2.941, 9.921, 23.181], [-0.053, 8.17, 19.899], [6.554, 6.262, 19.111], [6.977, 9.76, 17.335], [1.206, 6.81, 16.339], [2.941, 6.421, 23.184], [5.607, 8.175, 22.083], [6.179, 10.067, 19.103], [2.704, 2.809, 14.168], [8.394, 3.613, 15.657], [8.524, 8.614, 16.58], [4.797, 8.902, 15.84], [9.26, 1.725, 16.661], [5.152, 1.114, 12.71], [8.236, 7.363, 18.314], [6.741, 2.845, 18.088], [7.864, 7.795, 11.679], [4.984, 3.19, 13.413], [0.148, 1.767, 15.021], [4.441, 3.321, 17.048], [6.347, 10.336, 14.677], [7.193, 6.191, 13.002], [0.298, 10.09, 14.536], [6.641, 3.947, 12.06], [2.842, 6.553, 13.477], [2.721, 2.546, 18.83], [7.267, 7.656, 15.265], [2.518, 2.33, 16.374], [2.101, 0.5, 12.954], [10.181, 3.905, 14.356], [3.258, 6.618, 15.612]]}, "notes_on_the_results": {"known_limit": "Where our DFT code holds a lanthanide's 4f shell in the core, it uses pslibrary's PAW files with an added f projector. That projector was set by agreement with VASP, so a repeat in VASP isn't wholly independent. "}, "run_times": ["melt and quench of 2 cells with the learned potential PET-MAD, 64 runs (164 atoms): 2,496 to 7,906 s each on 4 vCPUs (AMD EPYC, Intel Xeon).", "r²SCAN relaxation in our DFT code, 128 runs (164 atoms): 144 to 1,318 s each on 16 vCPUs (AMD EPYC, Intel Xeon).", "HSE06 single point in our DFT code, 4 runs (164 atoms): 440 to 667 s each on 16 vCPUs (AMD EPYC)."]}